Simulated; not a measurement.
{"formula": "W2Cr3B4", "space_group": "P2_1/c", "property": "orbital make-up of the electronic states", "method": {"name": "r²SCAN, with Löwdin's projections of the states", "program": "our DFT code", "known_error": "In our tests on 61 crystals, our DFT code and VASP agreed within 0.05 eV on a centre and 1 point on a share nine times in ten, but another choice of orbitals often changes a share by 10 to 60% of itself, and typically moves a centre by 0.1 eV, or by 0.3 for an early metal's d and 0.7 for a metal's p."}, "notes": ["Our DFT code projects the states on free atoms' orbitals, made orthogonal by Löwdin's method, and our own script averages over energy, so counts and shares are approximate.", "A shell's centre is the mean energy of the middle 80% of its filled states, over all its element's atoms, and its marks are the means around their 10% and 90% points. Its count includes its share of the bonds, so a formally empty shell has one too.", "Energies are from the Fermi level, and states are counted down to −17 eV. A shell may have gaps between its marks, so its centre is a mean and needn't be a level. Weight in a distant band can pull a mark far out, and the centre too.", "Densities of states are of both spins, and are converged to about 5%, except beside narrow peaks and in dips. Those at the Fermi level are averaged over about 0.1 eV, so beside a steep edge they take in its tail.", "The rest of the states lies in shells that aren't named, such as most elements' outer s, or in no orbital, as between the atoms. Most metals' empty p shells aren't projected on, so their neighbours' counts and shares take in part of that weight.", "These states are calculated without spin–orbit coupling, which would split W 5d.", "The remaining notes are on the crystal's structure and ground state.", "r²SCAN puts the magnetic metals Cr, Fe and Co too low in energy beside many of their compounds, so one that has been made can seem unstable, most of all where that element is among its competing phases."], "caution": "The crystal's structure or ground state is in some doubt; see the notes after the results.", "values": {"filled_shells": {"W 5d": {"electrons_per_atom": 4.8, "centre_eV": -4.18, "lower_mark_eV": -8.1, "upper_mark_eV": -1.2}, "Cr 3d": {"electrons_per_atom": 5.1, "centre_eV": -2.96, "lower_mark_eV": -6.6, "upper_mark_eV": -0.5}, "B 2p": {"electrons_per_atom": 2.6, "centre_eV": -5.05, "lower_mark_eV": -8.8, "upper_mark_eV": -2.7}}, "states_at_the_fermi_level_per_eV_per_atom": 0.55, "mean_states_per_eV_per_atom_in_ranges_from_the_fermi_level": {"−1.5 to 0 eV": 0.37, "−0.3 to 0 eV": 0.58, "0 to 0.3 eV": 0.56, "0 to 1.5 eV": 0.8}, "shares_at_the_fermi_level_percent": {"Cr 3d": 69, "W 5d": 23, "B 2p": 6, "the rest": 2}, "states_at_the_fermi_level_per_eV_per_atom_of_its_element": {"W 5d": 0.56, "Cr 3d": 1.15, "B 2p": 0.075}}, "structure": {"cell": {"a": 5.651, "b": 5.68, "c": 5.581, "beta": 107.18}, "sites": [["W", "4e", 0.3044, 0.1706, 0.4168], ["Cr", "2a", 0, 0, 0], ["Cr", "4e", 0.2533, 0.6787, 0.2482], ["B", "4e", 0.0026, 0.1158, 0.6173], ["B", "4e", 0.424, 0.5345, 0.6192]], "relaxed_in": "r²SCAN", "starting_structure": "a guess, made by putting other elements into another crystal's structure, and relaxing or resizing it with learned potentials"}, "ground_state": {"method": "r²SCAN", "program": "our DFT code", "energy_above_hull_meV_per_atom": 7, "magnetic_order": "antiferromagnetic"}, "notes_on_the_results": {"notes": ["Within 1.5 eV of the Fermi level the density of states, per eV and atom and averaged over about 0.1 eV, is highest (0.95) at +0.90 eV. Within 1.5 eV of the Fermi level it is lowest (0.21) at −1.05 eV.", "The remaining notes are on the crystal's structure and ground state.", "DFT often gives a metal weak moments that the real one lacks, so this one's may not be real."]}, "run_times": {"this_property": ["Our DFT code, r²SCAN single point with density of states (36 atoms, 168 k-points, 864-point k-mesh for the density of states, spin-polarised): 6.8 min on 16 vCPUs (AMD EPYC)."]}}